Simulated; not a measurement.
{"formula": "Cu3Ag", "space_group": "P-1", "property": "orbital make-up of the electronic states", "method": {"name": "r²SCAN, with Löwdin's projections of the states", "program": "our DFT code", "known_error": "In our tests on 61 crystals, our DFT code and VASP agreed within 0.05 eV on a centre and 1 point on a share nine times in ten, but another choice of orbitals often changes a share by 10 to 60% of itself, and typically moves a centre by 0.1 eV, or by 0.3 for an early metal's d and 0.7 for a metal's p."}, "notes": ["Our DFT code projects the states on free atoms' orbitals, made orthogonal by Löwdin's method, and our own script averages over energy, so counts and shares are approximate.", "A shell's centre is the mean energy of the middle 80% of its filled states, over all its element's atoms, and its marks are the means around their 10% and 90% points. Its count includes its share of the bonds, so a formally empty shell has one too.", "Energies are from the Fermi level, and states are counted down to −12 eV. A shell may have gaps between its marks, so its centre is a mean and needn't be a level. Weight in a distant band can pull a mark far out, and the centre too.", "Densities of states are of both spins, and are converged to about 5%, except beside narrow peaks and in dips. Those at the Fermi level are averaged over about 0.1 eV, so beside a steep edge they take in its tail."], "caution": "Some of these results are doubtful; see the notes after them.", "structure": {"cell": {"a": 4.556, "b": 4.567, "c": 5.275, "alpha": 90.26, "beta": 106.59, "gamma": 99.51}, "sites": [["Cu", "2i", 0.237, 0.1209, 0.439], ["Cu", "2i", 0.2442, 0.1153, 0.9332], ["Cu", "2i", 0.249, 0.6402, 0.6851], ["Ag", "2i", 0.2635, 0.6241, 0.1945]], "relaxed_in": "r²SCAN", "starting_structure": "a calculated one from the Open Quantum Materials Database"}, "values": {"filled_shells": {"Cu 3d": {"electrons_per_atom": 9.8, "centre_eV": -2.79, "lower_mark_eV": -4.3, "upper_mark_eV": -1.8}, "Ag 4d": {"electrons_per_atom": 9.8, "centre_eV": -5.38, "lower_mark_eV": -6.4, "upper_mark_eV": -2.9}}, "states_at_the_fermi_level_per_eV_per_atom": 0.27, "mean_states_per_eV_per_atom_in_ranges_from_the_fermi_level": {"−1.5 to 0 eV": 0.31, "−0.3 to 0 eV": 0.27, "0 to 0.3 eV": 0.27, "0 to 1.5 eV": 0.26}, "shares_at_the_fermi_level_percent": {"Cu 3d": 25, "Ag 4d": 5, "the rest": 71}, "states_at_the_fermi_level_per_eV_per_atom_of_its_element": {"Cu 3d": 0.09, "Ag 4d": 0.05}}, "ground_state": {"method": "r²SCAN", "program": "our DFT code", "energy_above_hull_meV_per_atom": 97, "magnetic_order": "none"}, "notes_on_the_results": {"notes": ["Within 1.5 eV of the Fermi level the density of states, per eV and atom and averaged over about 0.1 eV, is highest (0.41) at the lower end of that range. Within 1.5 eV of the Fermi level it is lowest (0.24) at +1.00 eV.", "The rest of the states lies in shells that aren't named, such as most elements' outer s, or in no orbital, as between the atoms. At the Fermi level it is so large that the named shells are a poor description. Most metals' empty p shells aren't projected on, so their neighbours' counts and shares take in part of that weight.", "The remaining notes are on the crystal's structure and ground state.", "Another structure of this formula, one from OQMD in space group P4/nmm, lies 40 meV per atom below the crystal."]}, "run_times": {"this_property": ["Our DFT code, r²SCAN single point with density of states (8 atoms, 448 k-points, 2,925-point k-mesh for the density of states): 96 s on 16 vCPUs (Intel Xeon)."]}}